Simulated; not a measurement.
{"formula": "Y3CuGeS7", "space_group": "P6_3", "property": "point defect", "of": {"defect": "Mn on Cu's site"}, "method": {"name": "HSE06 supercell at one k-point, with the atoms held where r²SCAN left them after a search in PBEsol, and corrected for its size", "program": "VASP 6.6.1, with our DFT code for the band gap and the permittivities, and pydefect 0.10.1 for the correction", "known_error": "Twelve levels of V to Ni in five semiconductors, none an oxide or halide, lay 0.2 eV too near the valence band on average and up to 0.75."}, "notes": ["Charges from +4 to −4 were calculated, in a supercell of 48 atoms whose images lie 9.8 Å apart. There, at one mean-value k-point, away from Γ, VASP relaxed 50 defect structures with PBEsol, and then, with r²SCAN, the best at each charge that the defect held. A relaxation stops, often at its first step in the second functional, once it is predicted to gain under 4 meV more in the first or 8 meV in the second, and that gain is counted. One that runs out of steps may have up to 50 meV left. The size correction (after Kumagai and Oba) uses a static permittivity of 14.6 to 16.4 by axis.", "Only the nearest neighbours are listed, so longer bonds may be left out.", "The remaining notes are on the crystal's structure and ground state.", "r²SCAN puts Cu's and Ag's filled d levels too high, so such a compound's gap is typically 0.6 to 1.1 eV too narrow, and can close."], "caution": "Some of these results are doubtful; see the notes after them.", "values": {"host_band_gap_eV": 2.86, "stable_charges": [2, 1, -3], "transition_levels": [{"charges": "+2/+1", "above_valence_band_eV": 0.05, "below_conduction_band_eV": 2.81}, {"charges": "+1/-3", "above_valence_band_eV": 2.42, "below_conduction_band_eV": 0.44}]}, "structure": {"cell": {"a": 9.844, "c": 5.855}, "sites": [["Y", "6c", 0.1359, 0.3582, 0], ["Cu", "2a", 0, 0, 0.0673], ["Ge", "2b", "1/3", "2/3", 0.4185], ["S", "2b", "1/3", "2/3", 0.7929], ["S", "6c", 0.0987, 0.577, 0.2593], ["S", "6c", 0.1013, 0.2581, 0.5462]], "relaxed_in": "r²SCAN", "starting_structure": "a calculated one from the Materials Project"}, "ground_state": {"method": "r²SCAN", "program": "our DFT code", "energy_above_hull_meV_per_atom": 0, "magnetic_order": "none"}, "notes_on_the_results": {"notes": ["VASP then ran HSE06 on nine of the defect's structures and on the perfect cell, with the atoms held. Those are the states that were stable in r²SCAN or might become so, with any other spin that lay lowest in PBEsol but that neither of the two could hold, and the hybrid hasn't tested any other charge. The valence-band top is the perfect cell's highest level, moved by r²SCAN's step from its k-point to the true top, and the gap of 2.9 eV is HSE06's by our DFT code.", "As the Fermi level rises through the gap, the defect's charge goes from +2 to +1, then −3. (+2/+1) lies 0.05 eV above the valence-band top and 2.81 eV below the conduction-band bottom. (+1/−3) lies 2.42 eV above the valence-band top and 0.44 eV below the conduction-band bottom. It takes more than one electron at once (negative U), and there the charge 0 lies 0.32 eV higher, −1 lies 0.14 eV higher and −2 lies 0.87 eV higher.", "Counting from the valence-band top, the study from r²SCAN's energies, in the same gap, has (+3/+2) at 0.17 eV; (+2/+1) at 0.36 eV; (+1/−3) at 2.42 eV.", "At a charge of +2, with four unpaired electrons and 92% of the atoms' spin on one Mn, it has 5 S at 2.34 to 2.59 Å and 1 Cu at 2.53 Å, where Cu had 3 S at 2.22 Å, and lies 1.1 Å off the site. At a charge of +1, with five unpaired electrons and 95% of the atoms' spin on one Mn, it has 3 S at 2.36 Å and 1 Cu at 2.56 Å, where Cu had 3 S at 2.22 Å, and lies 0.8 Å off the site. At a charge of −3, with five unpaired electrons and 94% of the atoms' spin on one Mn, it has 3 S at 2.33 to 2.36 Å and 1 Cu at 2.57 Å, where Cu had 3 S at 2.22 Å, and lies 0.7 Å off the site, and one S atom has moved 0.8 Å towards the defect's site.", "Where Mn has a partly filled d or f shell, its levels are less sure, since its structures and spins come from semilocal functionals, and a hybrid too can misplace such a shell. That near the valence-band top, and at so high a charge, (+2/+1) may not lie in the gap at all, given the error of the correction for the cell's size.", "These further numbers aren't settled. A state at a charge of +4 isn't counted, since a carrier is held only weakly or loosely, and a distortion that wasn't calculated might trap it. If it is counted, then by HSE06's own states, at +4, +3, +2, +1, 0, −1, −2, −3 and −4, the uncounted state at a charge of +4 misses being stable by 0.58 eV. The energy of so spread a hole depends on the cell. At its one k-point, the perfect crystal's highest filled level lies 0.16 eV below the valence-band top, and the hole gains up to 0.13 eV by exchange with itself.", "HSE06 often makes so wide a gap too narrow, by a few tenths of an eV or, in the widest, by over 2 eV, so levels may lie further from one edge or both than is given, and one just inside the true gap may be missed."]}, "run_times": {"this_property": ["Our DFT code, r²SCAN single point (24 atoms, 36 k-points): 18 s on 4 vCPUs (AMD EPYC).", "Our DFT code, HSE06 single point with band energies (24 atoms, 36 k-points, bands at 3 k-points): 3.8 min on 16 vCPUs (AMD EPYC).", "Our DFT code, r²SCAN single point with band energies (24 atoms, 45 k-points, bands at 4 k-points): 28 s on 4 vCPUs (AMD EPYC).", "Our DFT code, r²SCAN DFPT Γ-point phonons, permittivity and Born charges with their ground state (24 atoms, 45 k-points, further k-points of its own for the field's response): 2.0 min on 16 vCPUs (AMD EPYC).", "pydefect, finite-size charge corrections, 61 runs: 2 to 4 s each on 4 vCPUs, summing to 2.3 min.", "Its runs, timed or not, include those on the perfect crystal, and the semilocal search for the defect's structures."]}}